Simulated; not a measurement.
{"formula": "SnS2", "space_group": "I-42d", "property": "effective masses", "method": {"name": "r²SCAN+rVV10 without spin–orbit coupling or phonons, as the bare bands' conductivity masses, averaged over each edge's carriers at 300 K", "program": "The DFT code and BoltzTraP2 26.3.1", "known_error": "In our tests against HSE06 with spin–orbit coupling, r²SCAN's mean masses were 8% off for the electrons of 12 semiconductors and 13% off for the holes of nine, which were mostly too light."}, "notes": ["A carrier's mass is the harmonic mean over directions.", "The distance to the next band is the least at one k-point, among the states within 0.1 eV of the edge.", "The remaining notes are on the crystal's structure and ground state.", "The gap in r²SCAN+rVV10 is typically 20 to 30% too narrow, by our tests."], "values": {"electron_mass_mₑ": 0.34, "electron_masses_by_direction_mₑ": {"in the ab plane": 0.33, "along c": 0.37}, "electron_density_of_states_mass_mₑ": 0.33, "effective_density_of_conduction_states_at_300_K_per_cm3": 4.7e+18, "conduction_bottom_at": "Γ", "distance_to_the_next_conduction_band_eV": 1.01, "hole_mass_mₑ": 1.3, "hole_masses_by_direction_mₑ": {"in the ab plane": 1.4, "along c": 1.1}, "hole_density_of_states_mass_mₑ": 1.6, "effective_density_of_valence_states_at_300_K_per_cm3": 5e+19, "valence_top_at": "Γ", "distance_to_the_next_valence_band_eV": 0.08}, "structure": {"cell": {"a": 5.611, "c": 10.301}, "sites": [["Sn", "4a", 0, 0, 0], ["S", "8d", 0.2629, 0.25, 0.125]], "relaxed_in": "r²SCAN+rVV10", "starting_structure": "a calculated one from the Open Quantum Materials Database"}, "ground_state": {"method": "r²SCAN+rVV10", "program": "dft", "energy_above_hull_meV_per_atom": 108, "magnetic_order": "none"}, "notes_on_the_results": {"notes": ["The remaining notes are on the crystal's structure and ground state.", "The crystal lies 108 meV per atom above another structure of this formula, a measured one (COD 7038079) in space group P-3m1."]}, "run_times": {"this_property": ["r²SCAN+rVV10 single point with band energies, 2 runs (6 atoms, 75 k-points): 7 s (bands at 21 k-points) and 14 s (bands at 46 k-points) on 4 vCPUs (Intel Xeon).", "r²SCAN+rVV10 single point with band energies, 4 runs (6 atoms, 75 k-points): from 8 s (bands at 237 k-points) to 12 s (bands at 320 k-points) on 16 vCPUs (AMD EPYC), summing to 39 s.", "BoltzTraP2, band interpolation and Boltzmann transport (6 atoms, 4 bands, 533 irreducible k-points): 25 s on 4 vCPUs (Intel Xeon).", "Together these used 13 vCPU-minutes."]}}